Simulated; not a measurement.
{"formula": "LiYbSb", "space_group": "Pnma", "property": "plasma frequency and Fermi velocity", "method": {"name": "r²SCAN", "program": "The DFT code and BoltzTraP2 26.3.1", "known_error": "In our tests on 28 metals, its plasma frequencies missed the measured ones by 13% in the median and were mostly too high, most of all in the magnets Fe and FeSn, at 1.7 and 2.6 times the measured."}, "notes": ["BoltzTraP2 interpolated the bands from 16632 irreducible k-points. The sums over the Fermi surface are at 300 K, without spin–orbit coupling. The plasma frequency is Drude's, unscreened. All electrons are taken to have one mean free path λ, which isn't calculated. Correlations that make electrons heavier are left out.", "The remaining notes are on the crystal's structure and ground state.", "r²SCAN binds trivalent Yb too weakly, by about 0.6 eV for each Yb atom beyond its usual error, and divalent YbCl₂ by 0.4, in our tests against measurement."], "caution": "Some of these results are doubtful; see the notes after them.", "values": {"plasma_frequency_eV": 0.89, "rms_fermi_velocity_1e5_m_per_s": 1.92, "resistivity_times_mean_free_path_1e-16_ohm_m2": 145, "lowest_plasma_frequency_eV": 0.72, "highest_plasma_frequency_eV": 1.04, "resistivity_times_mean_free_path_along_best_axis_1e-16_ohm_m2": 119, "resistivity_times_mean_free_path_along_worst_axis_1e-16_ohm_m2": 179}, "structure": {"cell": {"a": 7.495, "b": 4.609, "c": 8.221}, "sites": [["Li", "4c", 0.1583, 0.25, 0.0741], ["Yb", "4c", 0.009, 0.25, 0.7072], ["Sb", "4c", 0.267, 0.25, 0.4033]], "relaxed_in": "r²SCAN", "starting_structure": "a calculated one from the Materials Project"}, "ground_state": {"method": "r²SCAN", "program": "dft", "energy_above_hull_meV_per_atom": 0, "magnetic_order": "none"}, "notes_on_the_results": {"notes": ["The plasma frequency is 1.04 eV along b, 0.87 along c and 0.72 along a, with a root mean square of 0.89. On their own k-mesh, these sums have 0.19 states per eV and atom at the Fermi level.", "The resistivity times λ is 119 × 10⁻¹⁶ Ω m² along b, 151 along c and 179 along a, with a harmonic mean of 145.", "r²SCAN puts ytterbium's filled 4f states too high, so the real crystal may be a semiconductor, with no Fermi surface.", "In this method it has few carriers, whose number rests on a slight overlap of the bands, so these figures are only rough.", "The remaining notes are on the crystal's structure and ground state.", "r²SCAN puts ytterbium's filled 4f states too high, which often closes a gap. In that functional the crystal's electrons nearly fill whole bands, so the real one may well be a semiconductor.", "Spin–orbit coupling takes the ground state's density of states at the Fermi level from 0.26 to 5.15 per eV per atom. So large a change may come from a sharp peak, and is then unreliable."]}, "run_times": {"this_property": ["r²SCAN single point with band energies, 36 runs (12 atoms, 168 k-points): from 21 s (bands at 140 k-points) to 2.5 min (bands at 1,014 k-points) on 16 vCPUs (AMD EPYC), summing to 46 min.", "BoltzTraP2, band interpolation and Boltzmann transport, 5 runs (12 atoms, 30 bands): from 9 s (60 irreducible k-points) to 34 s (2,223 irreducible k-points) on 4 vCPUs (AMD EPYC), summing to 77 s.", "BoltzTraP2, band interpolation and Boltzmann transport, 2 runs (12 atoms, 30 bands): 2.8 min (6,084 irreducible k-points) and 19 min (16,632 irreducible k-points) on 32 vCPUs (AMD EPYC).", "Together these used 24 vCPU-hours."]}}